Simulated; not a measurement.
{"formula": "CuZn2Ga", "space_group": "Pmmn", "property": "Bader charges", "method": {"name": "r²SCAN, with Bader's analysis of the density", "program": "our DFT code", "known_error": "In our tests on over 100 crystals, our DFT code's and VASP's mean charges of an element differed by 0.01 e in the median, and by about 0.3 e at most, in perchlorates, where our DFT code's match a calculation with all the electrons."}, "notes": ["A Bader charge is not an oxidation state: in a salt it's usually smaller, and in an alloy it also counts how the atoms share the space.", "Our own script averages the atoms' charges, and gives any maximum of the density on a bond between two like atoms of a non-metal or metalloid to those atoms.", "Electrons between the atoms, as in an electride, count as an atom's unless the density has a maximum there."], "structure": {"origin_choice": 2, "cell": {"a": 4.171, "b": 5.252, "c": 5.099}, "sites": [["Cu", "2a", 0.25, 0.25, 0.2091], ["Zn", "4e", 0.25, 0.0041, 0.665], ["Ga", "2b", 0.25, 0.75, 0.1282]], "relaxed_in": "r²SCAN", "starting_structure": "a calculated one from the Alexandria database"}, "values": {"mean_charges_e": {"Cu": -0.22, "Zn": 0.1, "Ga": 0.03}, "mean_basin_volumes_Å3": {"Cu": 13.6, "Zn": 13.4, "Ga": 15.5}}, "ground_state": {"method": "r²SCAN", "program": "our DFT code", "energy_above_hull_meV_per_atom": 80, "magnetic_order": "none"}, "notes_on_the_results": {"notes": ["The remaining notes are on the crystal's structure and ground state.", "The crystal's relaxation began in space group P2_1/m with 8 atoms in the primitive cell, and ended within 0.03 Å of the higher symmetry of space group Pmmn."]}, "run_times": {"this_property": ["Our DFT code, r²SCAN single point with Bader charges (8 atoms, 756 k-points): 14 s on 16 vCPUs (AMD EPYC)."]}}